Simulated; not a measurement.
{"formula": "NbVO5", "space_group": "Pnma", "property": "surface energy and band edges", "of": {"face": "(1 0 0)", "termination": "O, with V at 1.68 Å beneath it as cut"}, "method": {"name": "r²SCAN on a slab, with HSE06 for the band edges that are marked so", "program": "dft", "known_error": "In our tests on ten faces, ionisation energies were on average 0.4 eV off in HSE06 and 0.8 in r²SCAN, and up to 1.1 and 1.7 too low (MgO), and seven faces' affinities 0.3 and 0.4 eV off on average, and up to 0.9 and 1.2; the surface energy is untested."}, "notes": ["The band edges are the crystal's own, and leave out the face's states in the gap.", "The cut isn't flat, but goes round some atoms.", "The cut breaks 5.2 Nb–O (1.95 Å) bonds per nm², for the two new faces together.", "The slab is bare and stoichiometric. A learned potential (PET-OMat) chose its cut and starting positions, from which r²SCAN relaxed it, with its middle held. A reconstruction may have been missed.", "The remaining notes are on the crystal's structure and ground state.", "In our tests on thirteen oxides of pentavalent V, the gap in r²SCAN was from 13% narrower than the measured one to 30% wider, and more often wider."], "caution": "Some of these results are doubtful; see the notes after them.", "values": {"surface_energy_J_per_m2": 0.54, "ionisation_energy_eV": 8.66, "electron_affinity_eV": 6.33, "ionisation_energy_hse06_eV": 9.38, "electron_affinity_hse06_eV": 6.11, "gap_at_face_eV": 2.19, "filled_surface_states_above_valence_top_eV": 0.14, "tensile_surface_stress_averaged_over_directions_N_per_m": -0.2, "outer_atoms_move_out_from_slab_middle_A": {"O": -0.17}}, "structure": {"cell": {"a": 11.902, "b": 5.557, "c": 6.981}, "sites": [["Nb", "4c", 0.0588, 0.25, 0.1564], ["V", "4c", 0.346, 0.25, 0.9706], ["O", "4a", 0, 0, 0], ["O", "4c", 0.2045, 0.25, 0.0285], ["O", "4c", 0.4233, 0.25, 0.1776], ["O", "8d", 0.1237, 0.5011, 0.3426]], "relaxed_in": "r²SCAN", "starting_structure": "a calculated one from the Materials Cloud three-dimensional crystals database, as copied in the data set Massive Atomic Diversity", "slab": {"atoms": 56, "thickness_A": 23.8, "surface_cell": {"a": 5.56, "b": 6.98, "gamma": 90.0}}}, "ground_state": {"method": "r²SCAN", "program": "dft", "energy_above_hull_meV_per_atom": 0, "magnetic_order": "none"}, "notes_on_the_results": {"notes": ["The surface energy isn't converged with thickness: a thinner slab gives 0.47 J/m².", "The surface stress isn't converged with thickness: a thinner slab gives 0.4 N/m."]}, "run_times": {"this_property": ["The learned potential PET-OMat, first guess at the structure, which DFT may not use (28 atoms): 9 s on 4 vCPUs (Intel Xeon).", "The learned potential PET-OMat, screening and relaxations of candidate slabs, 3 runs (at most 128 atoms): from 2.9 min (1 face) to 18 min (13 faces) on 16 vCPUs, summing to 28 min.", "r²SCAN relaxation in a fixed cell, 8 runs (cell with vacuum): from 35 s (28 atoms, 9 k-points, 6 steps) to 43 min (140 atoms, 4 k-points, 14 steps) on 16 vCPUs, summing to 1.7 h.", "r²SCAN single point, 6 runs: from 13 s (28 atoms, 36 k-points) to 1.9 min (56 atoms, 3 k-points, cell with vacuum) on 4 vCPUs (AMD EPYC), summing to 4.1 min.", "r²SCAN single point, 10 runs: from 15 s (28 atoms, 108 k-points) to 6.2 min (140 atoms, 6 k-points, cell with vacuum) on 16 vCPUs (AMD EPYC), summing to 18 min.", "r²SCAN single point with band energies, 4 runs (cell with vacuum): from 1.8 min (56 atoms, 12 k-points, bands at 22 k-points) to 24 min (140 atoms, 6 k-points, bands at 14 k-points) on 16 vCPUs (AMD EPYC), summing to 36 min.", "r²SCAN single point with band energies, 2 runs (28 atoms, bands at 1 k-point): 13 s (18 k-points) and 15 s (24 k-points) on 4 vCPUs (AMD EPYC).", "HSE06 single point with band energies (28 atoms, 24 k-points, bands at 1 k-point): 2.1 min on 16 vCPUs (AMD EPYC).", "HSE06 single point, 3 runs (cell with vacuum): from 3.4 min (28 atoms, 6 k-points) to 2.1 h (56 atoms, 6 k-points) on 16 vCPUs (AMD EPYC), summing to 2.5 h.", "HSE06 single point (84 atoms, 4 k-points, cell with vacuum): 2.2 h on 32 vCPUs (AMD EPYC).", "Together these used 160 vCPU-hours.", "These runs were for 4 cuts of its faces together."]}}